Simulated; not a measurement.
{"formula": "Sm(NH2SO3)3·H2O", "space_group": "P-1", "property": "refractive index and optical absorption", "method": {"name": "r²SCAN+rVV10 by independent particles, moved to HSE06's gap, without excitons, local fields, phonons or spin–orbit coupling", "program": "our DFT code", "known_error": "We have no test with 4f electrons held in the core, and in our tests on 54 other crystals with direct gaps over 1.2 eV, it missed the refractive index measured below the gap by 3% on average."}, "notes": ["Local fields would lower the index and the absorption most for light polarised perpendicular to its layers. In our tests on four layered semiconductors, that index less the one within the layers was 0.2 to 0.6 too high, so a large birefringence may be half the real one, and a small one many times too small or of the wrong sign. The 4f electrons of Sm are held in the core, so every transition from or to them is missing, and the real crystal can absorb light below these onsets.", "The onsets share the error of HSE06's gap. In our tests on 19 crystals other than halides to which it gave over 6 eV, HSE06 missed the measured gap, mostly an edge of absorption, by 0.65 eV on average, and was usually too narrow.", "The remaining notes are on the crystal's structure and ground state.", "Sm is calculated as trivalent, with its 4f electrons held in the core, so their moment and levels are left out. Its PAW file is pslibrary's, regenerated with an added f projector that was set by agreement with VASP.", "Sm's empty 4f level may really lie below the conduction band, and narrow the gap.", "The gap in r²SCAN+rVV10 is usually too narrow, unless a real 4f level lies inside it."], "values": {"refractive_index_at_long_wavelengths": 1.61, "electronic_permittivity": 2.59, "refractive_index_at_589_nm": 1.62, "refractive_index_at_589_nm_by_polarisation": {"at 24° from a": 1.61, "at 46° from c": 1.61, "at 34° from b": 1.64}, "birefringence_at_long_wavelengths": 0.031, "birefringence_at_589_nm": 0.032, "abbe_number": 75, "onset_of_direct_absorption_at_1_per_μm_eV": 7.18, "onset_above_band_gap_eV": 0.11, "onset_of_direct_absorption_at_10_per_μm_eV": 8.51, "direct_absorption_at_589_nm_per_μm": 0, "efficiency_of_an_ideal_solar_cell_0.5_μm_thick_by_direct_absorption_percent": 0.0}, "structure": {"cell": {"a": 6.694, "b": 9.29, "c": 9.234, "alpha": 69, "beta": 83.77, "gamma": 75.35}, "sites": [["Sm", "2i", 0.1335, 0.0864, 0.1869], ["N", "2i", 0.1293, 0.5725, 0.2351], ["N", "2i", 0.3221, 0.2597, 0.6481], ["N", "2i", 0.436, 0.7272, 0.6557], ["H", "2i", 0.0251, 0.377, 0.7738], ["H", "2i", 0.1849, 0.4122, 0.1543], ["H", "2i", 0.1713, 0.5518, 0.3455], ["H", "2i", 0.3353, 0.3623, 0.0244], ["H", "2i", 0.3686, 0.2495, 0.5421], ["H", "2i", 0.4151, 0.3139, 0.6807], ["H", "2i", 0.421, 0.8112, 0.7056], ["H", "2i", 0.4599, 0.6173, 0.7397], ["S", "2i", 0.2287, 0.758, 0.5576], ["S", "2i", 0.2594, 0.6959, 0.111], ["S", "2i", 0.3006, 0.0938, 0.7812], ["O", "2i", 0.0427, 0.7644, 0.6584], ["O", "2i", 0.1732, 0.7318, 0.96], ["O", "2i", 0.1539, 0.0385, 0.7199], ["O", "2i", 0.2254, 0.9136, 0.4382], ["O", "2i", 0.2333, 0.8383, 0.1507], ["O", "2i", 0.2211, 0.1407, 0.9158], ["O", "2i", 0.2314, 0.3313, 0.1046], ["O", "2i", 0.2655, 0.6271, 0.5014], ["O", "2i", 0.4734, 0.6056, 0.1274], ["O", "2i", 0.505, 0.0273, 0.1852]], "relaxed_in": "r²SCAN+rVV10", "starting_structure": "a calculated one from the Materials Project"}, "ground_state": {"method": "r²SCAN+rVV10", "program": "our DFT code", "energy_above_hull_meV_per_atom": 73, "magnetic_order_without_4f_moments": "none"}, "notes_on_the_results": {"notes": ["Every transition is moved up by 1.27 eV, which makes the least direct gap 7.09 eV, as in HSE06. That is also its band gap, to within 0.02 eV.", "The transition across r²SCAN+rVV10's least direct gap, at Γ, is weak: its Kane energy 2|p|²/m is 0.23 eV, as a mean over polarisations. That is summed over the 2 transitions within about 0.03 eV of the lowest. The first transition at that point whose mean Kane energy is 1 eV or more lies 1.70 eV higher.", "Some polarisation reaches 1 per μm at 7.12 eV, and at 7.70 eV all of them do, a spread of 0.59 eV. The first polarisation lies at 29° from a and the last nearly perpendicular to the ab plane, 77° apart. In between, the strongest absorption falls back to 1.4 per μm, at 7.67 eV.", "Up to 14 eV, the mean ε₂, smoothed by 0.1 eV, has a peak of 3.6 at 11.2 eV."]}, "run_times": {"this_property": ["Our DFT code, HSE06 single point with band energies (50 atoms, 12 k-points, bands at 7 k-points): 7.0 min on 16 vCPUs (AMD EPYC).", "Our DFT code, r²SCAN+rVV10 single point with independent-particle optics (50 atoms, 36 k-points, 18-point k-mesh for the optics, 254 bands, k·p interpolation between the k-points): 59 s on 16 vCPUs (AMD EPYC).", "Our DFT code, r²SCAN+rVV10 single point with independent-particle optics (50 atoms, 36 k-points, 1 k-point for the optics, 99 empty bands): 36 s on 16 vCPUs (AMD EPYC).", "Together these used 2.3 vCPU-hours."]}}